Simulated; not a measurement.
{"formula": "NaHfO(PO4)", "space_group": "C2/c", "property": "spin–orbit splittings at the band edges", "method": {"name": "r²SCAN with spin–orbit coupling", "program": "dft", "known_error": "In our tests on 11 semiconductors with no atom heavier than tellurium, r²SCAN's split-off energies were typically 5% under the measured ones (in Carrier and Wei, arXiv:cond-mat/0403409), while its gaps are usually too narrow, and its spin splittings have had only one test against measurement (Sakano et al., arXiv:1205.3005)."}, "notes": ["The bands, and so the gap, were made self-consistent with spin–orbit coupling, with no atom moved.", "The crystal has an inversion, which with time reversal keeps every level twofold, so no band's spins are split.", "Coordinates of k are in the reciprocal axes of the conventional cell.", "The remaining notes are on the crystal's structure and ground state.", "The gap in r²SCAN is typically 20 to 30% too narrow, by our tests."], "structure": {"cell": {"a": 6.913, "b": 8.696, "c": 7.433, "beta": 115.38}, "sites": [["Na", "4e", 0, 0.3312, 0.25], ["Hf", "4a", 0, 0, 0], ["P", "4e", 0, 0.6754, 0.25], ["O", "4e", 0, 0.0799, 0.25], ["O", "8f", 0.0874, 0.2228, 0.6312], ["O", "8f", 0.176, 0.4315, 0.8941]], "relaxed_in": "r²SCAN", "starting_structure": "a calculated one from the Alexandria database"}, "values": {"r²SCAN_gap_without_the_coupling_eV": 5.18, "r²SCAN_gap_with_the_coupling_eV": 5.15, "valence_top_at": "near k = (0.67, 0, 0)", "conduction_bottom_at": "Γ", "valence_spin_splitting_meV": 0, "valence_spin_splitting_coefficient_α_eV_Å": 0, "conduction_spin_splitting_meV": 0, "conduction_spin_splitting_coefficient_α_eV_Å": 0}, "ground_state": {"method": "r²SCAN", "program": "dft", "energy_above_hull_meV_per_atom": 17, "magnetic_order": "none"}, "notes_on_the_results": {"notes": ["Without the coupling, neither edge is a threefold level that lies clear of the other bands, so no split-off energy is given."]}, "run_times": {"this_property": ["r²SCAN+SOC single point with band energies (16 atoms, 48 k-points, with a search for the band edges over many further k-points): 20 s on 16 vCPUs (Intel Xeon)."]}}